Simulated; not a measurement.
{"formula": "La2CuO4", "space_group": "Cmce", "property": "Raman spectrum", "method": {"name": "harmonic modes at Γ, from force constants by displacements in r²SCAN", "program": "The DFT code, with our own scripts for the modes and their symmetries", "known_error": "In our tests on 11 magnets with a gap, ten of them with a U, half of 62 measured Raman lines were met within 1.2%, and nine in ten within 3.8%."}, "notes": ["Only a few kinds of bond are examined in naming a mode's motion, so it may also stretch others.", "Scattering by magnons is left out.", "Wavevectors q are in the reciprocal axes of the conventional cell.", "The remaining notes are on the crystal's structure and ground state.", "A real form can lie above another if it is made at high pressure or temperature. DFT can also misrank two forms, as r²SCAN puts rutile above anatase, and hcp Co above bcc.", "r²SCAN can choose the wrong magnetic order, or give one to a crystal that really has none."], "caution": "Some of these results are doubtful; see the notes after them.", "values": {"lines_allowed_by_symmetry": 18, "strongest_line_cm-1": null, "strongest_line_percent_of_area": null, "strongest_line_efficiency_1e-9_per_cm_per_sr": null, "total_efficiency_1e-9_per_cm_per_sr": null, "lines": [{"frequency_cm-1": 66, "symmetry": "B1g", "kinetic_energy_and_motion": "La 83%, O 17%"}, {"frequency_cm-1": 100, "symmetry": "B2g", "kinetic_energy_and_motion": "La 84%, O 16%"}, {"frequency_cm-1": 105, "symmetry": "B3g", "kinetic_energy_and_motion": "La 100%"}, {"frequency_cm-1": 132, "symmetry": "Ag", "kinetic_energy_and_motion": "La 99%"}, {"frequency_cm-1": 132, "symmetry": "B1g", "kinetic_energy_and_motion": "O 90%"}, {"frequency_cm-1": 146, "symmetry": "B3g", "kinetic_energy_and_motion": "La 95%"}, {"frequency_cm-1": 170, "symmetry": "Ag", "kinetic_energy_and_motion": "O 90%"}, {"frequency_cm-1": 203, "symmetry": "B2g", "kinetic_energy_and_motion": "O 94%"}, {"frequency_cm-1": 207, "symmetry": "B1g", "kinetic_energy_and_motion": "O 92%"}, {"frequency_cm-1": 224, "symmetry": "Ag", "kinetic_energy_and_motion": "La 69%, O 31%"}, {"frequency_cm-1": 259, "symmetry": "Ag", "kinetic_energy_and_motion": "O 79%, La 21%"}, {"frequency_cm-1": 276, "symmetry": "B3g", "kinetic_energy_and_motion": "O 97%"}, {"frequency_cm-1": 304, "symmetry": "B2g", "kinetic_energy_and_motion": "O 90%"}, {"frequency_cm-1": 360, "symmetry": "B3g", "kinetic_energy_and_motion": "O 99%"}, {"frequency_cm-1": 402, "symmetry": "Ag", "kinetic_energy_and_motion": "O 99%"}, {"frequency_cm-1": 483, "symmetry": "B3g", "kinetic_energy_and_motion": "O 100%"}, {"frequency_cm-1": 483, "symmetry": "B1g", "kinetic_energy_and_motion": "O 100%; stretches Cu–O"}, {"frequency_cm-1": 647, "symmetry": "B3g", "kinetic_energy_and_motion": "O 100%; stretches Cu–O"}], "optical_modes_by_where_symmetry_allows_them": {"Raman": "5Ag + 4B1g + 3B2g + 6B3g", "infrared": "7B1u + 6B2u + 4B3u", "neither Raman nor infrared": "4Au"}}, "structure": {"cell": {"a": 5.324, "b": 13.143, "c": 5.454}, "sites": [["La", "8f", 0, 0.1389, 0.4888], ["Cu", "4a", 0, 0, 0], ["O", "8e", 0.25, 0.4901, 0.25], ["O", "8f", 0, 0.1856, 0.0517]], "relaxed_in": "r²SCAN", "starting_structure": "a measured one from the Crystallography Open Database"}, "ground_state": {"method": "r²SCAN", "program": "dft", "energy_above_hull_meV_per_atom": 25, "magnetic_order": "antiferromagnetic"}, "notes_on_the_results": {"notes": ["The lines' areas aren't calculated. The DFT code gives a magnet's only in a GGA, and in PBEsol without a U this one has no gap, or almost none.", "Its harmonic spectrum, by frozen waves, has a mode of 21i cm⁻¹ at q = (0, 1, 1/4), so the crystal may distort at 0 K, and all of this is for the undistorted structure.", "The remaining notes are on the crystal's structure and ground state.", "The crystal lies 25 meV per atom above another structure of this formula, one from the Materials Project in space group I4/mmm.", "Without a U, the gap in r²SCAN of a compound with moments on an open d shell can be several times too narrow."]}, "run_times": {"this_property": ["r²SCAN finite-difference Γ-point phonons with their ground state (14 atoms, 120 k-points, spin-polarised): 4.4 min on 16 vCPUs (AMD EPYC).", "PBEsol single point (14 atoms, 75 k-points, spin-polarised): 17 s on 4 vCPUs (AMD EPYC).", "Together these used 72 vCPU-minutes."]}}